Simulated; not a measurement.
{"formula": "SrMgNiF6", "space_group": "P-31c", "property": "vacancy", "of": {"defect": "Sr vacancy", "charge": 0}, "method": {"name": "r²SCAN+U (U = 2.4 eV on Ni) supercell, relaxed in a fixed cell", "program": "dft", "known_error": ""}, "notes": ["It is in a ferromagnetic supercell of 72 atoms that repeats every 10.4 Å.", "In the compound the chemical potential of Sr is at most its element's, and wherever it is lower, the vacancy costs less by as much.", "Only the neutral defect was calculated, though in a crystal with a gap a charged one may cost less.", "The remaining notes are on the crystal's structure and ground state.", "In our tests on five chlorides and bromides, the gap in r²SCAN with a U was up to 1.5 eV too narrow. We have tested no fluoride, whose gap may be several eV too narrow.", "r²SCAN+U can choose the wrong magnetic order, or give one to a crystal that really has none."], "caution": "The crystal's structure or ground state is in some doubt; see the notes after the results.", "structure": {"cell": {"a": 5.235, "c": 10.438}, "sites": [["Sr", "2b", 0, 0, 0], ["Mg", "2c", "1/3", "2/3", 0.25], ["Ni", "2d", "2/3", "1/3", 0.25], ["F", "12i", 0.0034, 0.3673, 0.1447]], "relaxed_in": "r²SCAN+U (U = 2.4 eV on Ni)", "starting_structure": "a calculated one from the Alexandria database"}, "values": {"formation_energy_with_its_atom_put_in_its_element_eV": 13.45, "element_as": "fcc Sr (space group Fm-3m, ferromagnetic in r²SCAN, unlike the real metal; the moments lower that metal by about 8 meV per Sr atom)", "change_of_net_moment_muB": 0.0}, "ground_state": {"method": "r²SCAN+U", "program": "dft", "energy_above_hull_meV_per_atom": 18, "magnetic_order": "ferromagnetic", "kind_of_order_is_decided_in_this_method": false}, "notes_on_the_results": {"notes": ["Relaxing moves the nearest atoms: 6 F by 0.13 Å outwards on average. The only distance that shortens by 0.4 Å or more, to under 3.6 Å, is F–F, from 4.01 to 3.58 Å.", "The crystal's gap in r²SCAN+U is 5.54 eV, and the vacancy leaves 2.0 electrons in it, about 0.3 eV above the valence band, and 1.0 empty states in it, about 0.3 eV above the valence band, and 1.0 empty states in it, about 0.7 eV above the valence band, and 1.0 empty states in it, about 2.2 eV above the valence band, and 1.0 empty states in it, about 3.2 eV above the valence band, and 6.0 empty states in it, about 5.0 eV above the valence band. Further empty levels lie down to about 0.3 eV under the conduction band, and further filled levels lie up to about 0.3 eV above the valence band.", "If Sr's charge in the crystal is +2, as was assumed, its vacancy leaves two holes. A U can hold them on single atoms, so relaxations were started with them on chosen atoms, and with none chosen. In the lowest, they go partly to 1 Ni at 4.0 Å from the empty site. The moment within that atom's sphere is 0.9 μB, against 1.8 in the crystal. Of the three starts, one ended in that state. The start on 2 Ni at 4.0 Å ended with them partly on 1 Ni at 4.0 Å, 0.03 eV higher. The start on 1 Ni at 4.0 Å and 1 Ni at 6.6 Å ended with them partly on 1 Ni at 4.0 Å, 0.03 eV higher. No start put a lone hole on a single anion. Other placements may be lower.", "One Sr lies 7.4 Å away, about as far as the supercell reaches, yet its bond to one F, which is 5.9 Å from the defect, goes from 2.44 to 2.57 Å. So the distortion may be that of the defect and its copies together, and a lone one's may differ. A learned potential (PET-OMat) gave DFT its first guess, and found no other low minimum by pushing the atoms around this vacancy. Two further starting structures for DFT had a new bond between two of the vacancy's anions. One of those gave the lowest form, though those anions moved apart again. Also relaxed: the same site from its first guess, 0.05 eV higher (its largest move is F's 0.16 Å).", "The remaining notes are on the crystal's structure and ground state.", "The magnetic order is undecided, since the lowest states are too close to rank with confidence."]}, "run_times": {"this_property": ["The learned potential PET-OMat, relaxations of a supercell with a vacancy (71 atoms, 1 defect position): 44 s on 16 vCPUs (AMD EPYC).", "r²SCAN+U relaxation in a fixed cell, 10 runs (2×2×2 k-mesh, spin-polarised): from 36 s (71 atoms, 6 steps) to 6.8 min (71 atoms, 9 steps) on 16 vCPUs, summing to 32 min.", "r²SCAN+U single point, 2 runs (18 atoms, spin-polarised): 14 s (32 k-points) and 24 s (108 k-points) on 4 vCPUs (Intel Xeon).", "r²SCAN+U single point, 2 runs (71 atoms, 3×3×3 k-mesh, spin-polarised): 45 s to 2.0 min each on 16 vCPUs.", "Together these used 9.5 vCPU-hours.", "Its runs, timed or not, include those on the perfect crystal, but not any shared ones behind its element's energy."]}}